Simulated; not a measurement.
{"formula": "Sr2Pd3AgAs4", "space_group": "P-4m2", "property": "plasma frequency and Fermi velocity", "method": {"name": "r²SCAN", "program": "The DFT code and BoltzTraP2 26.3.1", "known_error": "In our tests on 28 metals, its plasma frequencies missed the measured ones by 13% in the median and were mostly too high, most of all in the magnets Fe and FeSn, at 1.7 and 2.6 times the measured."}, "notes": ["BoltzTraP2 interpolated the bands from 1650 irreducible k-points. The sums over the Fermi surface are at 300 K, without spin–orbit coupling. The plasma frequency is Drude's, unscreened. All electrons are taken to have one mean free path λ, which isn't calculated. Correlations that make electrons heavier are left out."], "values": {"plasma_frequency_eV": 3.99, "rms_fermi_velocity_1e5_m_per_s": 6.27, "resistivity_times_mean_free_path_1e-16_ohm_m2": 20.2, "lowest_plasma_frequency_eV": 3.06, "highest_plasma_frequency_eV": 4.39, "resistivity_times_mean_free_path_along_best_axis_1e-16_ohm_m2": 16.7, "resistivity_times_mean_free_path_along_worst_axis_1e-16_ohm_m2": 34.8}, "structure": {"cell": {"a": 4.459, "c": 10.284}, "sites": [["Sr", "2g", 0, 0.5, 0.2529], ["Pd", "1a", 0, 0, 0], ["Pd", "2g", 0, 0.5, 0.6161], ["Ag", "1b", 0.5, 0.5, 0], ["As", "1c", 0.5, 0.5, 0.5], ["As", "1d", 0, 0, 0.5], ["As", "2g", 0, 0.5, 0.859]], "relaxed_in": "r²SCAN", "starting_structure": "a calculated one from the Alexandria database"}, "ground_state": {"method": "r²SCAN", "program": "dft", "energy_above_hull_meV_per_atom": 21, "magnetic_order": "none"}, "notes_on_the_results": {"notes": ["The plasma frequency is 4.39 eV in the ab plane and 3.06 along c, with a root mean square of 3.99. On their own k-mesh, these sums have 0.32 states per eV and atom at the Fermi level.", "The resistivity times λ is 16.7 × 10⁻¹⁶ Ω m² in the ab plane and 34.8 along c, with a harmonic mean of 20.2."]}, "run_times": {"this_property": ["r²SCAN single point with band energies (10 atoms, 256 k-points, bands at 50 k-points): 29 s on 4 vCPUs (AMD EPYC).", "r²SCAN single point with band energies, 9 runs (10 atoms, 256 k-points): from 15 s (bands at 105 k-points) to 39 s (bands at 320 k-points) on 16 vCPUs (AMD EPYC), summing to 4.8 min.", "BoltzTraP2, band interpolation and Boltzmann transport, 5 runs (10 atoms): from 6 s (4 bands, 50 irreducible k-points) to 28 s (5 bands, 1,650 irreducible k-points) on 4 vCPUs (AMD EPYC), summing to 57 s.", "Together these used 83 vCPU-minutes."]}}